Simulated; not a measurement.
{"formula": "K4Zr5O12", "space_group": "P-3m1", "property": "electronic permittivity and Born charges", "method": {"name": "HSE06 perturbation theory, with the ions held, on the structure from r²SCAN", "program": "dft", "known_error": "In our tests of HSE06 on 19 crystals without moments, the electronic permittivity was typically 2% from the measured one, and at worst 35% too low."}, "notes": ["The indices and the reflectance, at normal incidence, hold well below the gap and above the vibrations, and the polarisability is by Clausius and Mossotti's relation. A single permittivity is a mean over directions, and the single index and the reflectance follow from the mean electronic permittivity. The principal indices are listed lowest first, and the birefringence is their spread.", "Tensors have x along a and y in the plane of a and b, and a Born tensor is that of the atom at its site's listed position, with a row for each direction of the field. An element's sites are numbered in the structure's order.", "The remaining notes are on the crystal's structure and ground state.", "The gap in r²SCAN is typically 20 to 30% too narrow, by our tests."], "caution": "Some of these results are doubtful; see the notes after them.", "values": {"electronic_permittivity": 3.63, "refractive_index": 1.9, "principal_refractive_indices": [1.885, 1.913, 1.913], "birefringence": 0.028, "reflectance_below_the_gap": 0.097, "electronic_polarisability_Å3_per_formula_unit": 34.3, "electronic_permittivity_tensor": [[3.66, 0, 0], [0, 3.66, 0], [0, 0, 3.55]], "born_charges_e": [{"site": "K1", "mean": 1.17, "tensor": [[1.21, 0, 0], [0, 1.21, 0], [0, 0, 1.09]]}, {"site": "K2", "mean": 1.18, "tensor": [[1.18, 0, 0], [0, 1.18, 0], [0, 0, 1.16]]}, {"site": "Zr1", "mean": 6.29, "tensor": [[6.28, 0, 0], [0, 6.28, 0], [0, 0, 6.33]]}, {"site": "Zr2", "mean": 4.43, "tensor": [[4.65, 0, 0], [0, 4.65, 0], [0, 0, 3.97]]}, {"site": "Zr3", "mean": 5.32, "tensor": [[5.26, 0, 0], [0, 5.26, 0], [0, 0, 5.44]]}, {"site": "O1", "mean": -2.66, "tensor": [[-3.43, 1.16, 1.45], [1.16, -2.1, -0.84], [1.24, -0.71, -2.46]]}, {"site": "O2", "mean": -2.42, "tensor": [[-2.99, 1.05, 0.59], [1.05, -1.78, -0.34], [0.49, -0.28, -2.48]]}]}, "structure": {"cell": {"a": 5.829, "c": 10.462}, "sites": [["K", "2c", 0, 0, 0.3213], ["K", "2d", "1/3", "2/3", 0.1127], ["Zr", "1a", 0, 0, 0], ["Zr", "2d", "1/3", "2/3", 0.4759], ["Zr", "2d", "1/3", "2/3", 0.7836], ["O", "6i", 0.165, 0.835, 0.8785], ["O", "6i", 0.4905, 0.5095, 0.6226]], "relaxed_in": "r²SCAN", "starting_structure": "a measured one from the Crystallography Open Database"}, "ground_state": {"method": "r²SCAN", "program": "dft", "energy_above_hull_meV_per_atom": 0, "magnetic_order": "none"}, "notes_on_the_results": {"notes": ["Those differ slightly, which adds to the error of any difference between the runs, and can by itself fail a check.", "The field's k-mesh was a little too coarse. So HSE06's response is corrected by two thirds of the change that r²SCAN shows from that mesh to a converged one, since HSE06's electronic permittivity changed by about that share in our tests. Uncorrected, the mean electronic permittivity is 3.59.", "The structure's stability wasn't tested in HSE06. In r²SCAN a vibration at Γ is imaginary, at 39i cm⁻¹."]}, "run_times": {"this_property": ["HSE06 single point (21 atoms, 9 k-points): 16 s on 16 vCPUs (Intel Xeon).", "HSE06 DFPT permittivity and Born charges with their ground state (21 atoms, 9 k-points): 1.9 min on 16 vCPUs (AMD EPYC).", "r²SCAN DFPT permittivity and Born charges with their ground state (21 atoms, 9 k-points): 93 s on 4 vCPUs (Intel Xeon).", "r²SCAN DFPT permittivity and Born charges with their ground state (21 atoms, 36 k-points, further k-points of its own for the field's response): 19 s on 16 vCPUs (AMD EPYC).", "Together these used 46 vCPU-minutes."]}}